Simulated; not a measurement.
{"material": "amorphous Ge₁₉Sb₁₈Te₅₁Se₁₂", "family": "selector and phase-change alloys", "design": {"base": "Te", "second": "Sb", "second_percent": 18, "third": "Se", "third_percent": 12, "fourth": "Ge", "fourth_percent": 19}, "nominal_atomic_percent": {"Ge": 19.0, "Sb": 18.0, "Se": 12.0, "Te": 51.0}, "method": "One cell of this glass, which learned potentials quenched from the melt and DFT then relaxed. One cell's values scatter about the glass's. The melts were cooled under a load, which was chosen to bring six trial glasses near their measured densities. So fast a quench leaves more disorder than a real glass has, and the composition may really crystallise or unmix. VASP then calculated the cells in r²SCAN+rVV10 at one k-point, without spin. A cell counts as relaxed if no force is over 0.15 eV/Å. A learned potential proposes how the ions follow a strain or a field, and directions in which it slides are pinned. That can leave one cell's modulus a fifth too high. The moduli are Voigt's averages, an upper bound. Neighbours are counted within 0.4 Å of the sum of their covalent radii but not across four-membered rings, and their means are over the atoms. The mean bond length averages each kind of bond's median. The formation energy is from the elements' crystals and molecules, whose runs had their own cutoff and k-meshes, with no correction. The electrons' responses are plain r²SCAN's. The spectrum is of independent electrons on a finer mesh, with the empty bands raised by HSE06's shift. Tauc's line is fitted where α is 100,000 to 400,000 per cm. The index is at 1550 nm, from that spectrum alone. The index leaves out the defects' absorption, below the Tauc gap or under 0.25 eV in r²SCAN. A nearly gapless cell's index can be a fifth from the others'.", "check_against_measurements": {"summary": "Against measurements on chalcogenide films and glasses, this method's mean error, and its root-mean-square error in a change, were: density 3% low and 4% (32 cases, and 1 with no value); Young's modulus 14% low and 20% (32 cases); index 7% high and 11% (18 cases); dielectric constant κ 4% high and 24% (8 cases, and 2 with no value); Tauc gap 22% low and 29% (27 cases). Over amorphous materials of all sorts, they were 1% high and 2% for 50 bond lengths, and 1% high and 13% for 53 coordination numbers. Between like materials the Tauc gap did no better than predicting no change. There were too few cases to judge dielectric constant κ. No formation energy or thermal conductivity was compared.", "properties": {"density": {"bar": "met", "least_change_taken_as_resolved": "10%"}, "Young's modulus": {"bar": "missed, with an error in a change of 20%, against a bar of 13% and 44% for predicting no change", "least_change_taken_as_resolved": "22%"}, "refractive index": {"bar": "missed, with an error in a change of 11%, against a bar of 3.5% and 22% for predicting no change", "least_change_taken_as_resolved": "13%"}, "mean bond length": {"bar": "missed, with an error in a change of 2.7% among films, against a bar of 2% and 22% for predicting no change", "least_change_taken_as_resolved": "4%"}, "mean coordination number": {"bar": "missed, with an error in a change of 13% (15% among films), against a bar of 10% and 69% for predicting no change", "least_change_taken_as_resolved": "17%"}}, "failed": {"Tauc gap, between like materials": "an error in a change of 29%, against a bar of 9% and 24% for predicting no change"}}, "atoms_in_the_cell": {"Ge": 19, "Sb": 18, "Se": 12, "Te": 51}, "density_g_per_cm3": 5.522, "youngs_modulus_gpa": 19.948, "mean_coordination": 2.68, "mean_bond_length_angstrom": 2.73, "formation_energy_ev_per_atom": -0.003, "bulk_modulus_gpa": 17.317, "shear_modulus_gpa": 7.625, "failures": [], "structure_from_the_learned_potential": {"cubic_cell_side_angstrom": 14.825, "positions_angstrom": {"Ge": [[0.495, 5.792, 2.805], [6.38, 3.587, 3.645], [13.984, 2.363, 9.877], [7.021, 4.165, 10.704], [6.12, 1.015, 8.957], [12.049, 13.897, 14.006], [6.16, 11.366, 8.26], [3.615, 12.226, 6.032], [0.848, 14.38, 7.891], [9.697, 9.855, 9.096], [4.241, 10.96, 2.384], [9.399, 2.649, 8.159], [6.403, 0.173, 2.292], [2.267, 1.809, 0.744], [12.627, 9.011, 10.83], [2.738, 3.06, 2.898], [13.892, 4.124, 4.005], [8.942, 14.277, 14.767], [12.839, 0.368, 5.2]], "Sb": [[12.772, 12.143, 8.425], [8.073, 3.285, 0.235], [4.257, 4.242, 10.539], [7.518, 10.956, 12.118], [0.769, 12.887, 14.816], [6.869, 7.416, 2.97], [13.047, 8.427, 13.485], [2.346, 7.343, 0.337], [12.056, 5.969, 1.336], [13.15, 8.357, 6.752], [10.933, 9.645, 3.378], [3.93, 12.205, 9.554], [2.423, 7.535, 6.011], [9.019, 7.374, 14.116], [1.382, 10.48, 11.832], [1.964, 1.326, 11.957], [9.318, 13.451, 6.573], [6.13, 7.694, 10.188]], "Se": [[0.682, 5.006, 0.588], [10.751, 0.94, 0.28], [5.16, 14.302, 10.556], [0.528, 13.482, 10.034], [0.295, 1.881, 7.828], [14.171, 11.577, 12.968], [9.892, 12.886, 13.135], [3.201, 14.277, 7.295], [11.425, 11.074, 10.729], [8.112, 4.831, 12.755], [8.776, 8.806, 11.531], [6.008, 12.313, 6.064]], "Te": [[8.356, 1.967, 3.123], [8.194, 12.35, 9.622], [6.313, 8.489, 14.638], [0.796, 2.228, 4.465], [4.704, 9.049, 4.06], [2.955, 5.716, 3.655], [2.826, 12.798, 3.632], [14.416, 13.039, 6.029], [11.946, 5.844, 13.295], [2.879, 10.344, 0.25], [10.978, 10.749, 6.671], [6.697, 0.72, 14.325], [3.67, 6.64, 9.2], [10.732, 13.903, 4.187], [0.762, 9.467, 4.685], [8.407, 12.831, 2.138], [11.212, 2.255, 12.108], [6.697, 5.611, 5.246], [8.243, 9.636, 4.152], [11.205, 14.582, 8.337], [14.06, 0.053, 2.702], [0.053, 9.448, 9.574], [4.714, 6.537, 13.472], [3.175, 13.517, 13.059], [9.25, 5.775, 1.77], [7.435, 0.986, 6.674], [12.334, 3.267, 2.137], [0.3, 6.247, 7.316], [7.838, 1.68, 10.778], [4.383, 2.783, 8.177], [10.485, 9.577, 0.493], [0.641, 3.882, 11.304], [2.482, 10.309, 7.414], [4.853, 10.004, 11.392], [13.154, 0.243, 11.24], [6.895, 8.891, 7.748], [4.563, 1.835, 4.337], [11.493, 7.429, 9.066], [14.691, 8.279, 2.303], [12.685, 4.37, 6.347], [11.725, 3.706, 9.757], [11.528, 7.139, 4.696], [1.031, 7.683, 12.635], [0.088, 1.019, 14.152], [10.382, 3.032, 5.627], [3.666, 2.861, 13.635], [3.53, 14.287, 0.893], [8.231, 5.154, 8.647], [5.692, 4.513, 1.297], [6.213, 11.738, 0.787], [12.86, 12.581, 1.471]]}}, "structure_relaxed_by_dft": {"cubic_cell_side_angstrom": 14.912, "positions_angstrom": {"Ge": [[0.52, 5.875, 2.722], [6.464, 3.648, 3.58], [14.012, 2.328, 10.046], [6.993, 4.106, 10.819], [6.118, 0.881, 8.996], [12.011, 13.838, 14.103], [6.194, 11.343, 8.234], [3.621, 12.239, 6.018], [0.904, 14.423, 8.058], [9.699, 9.843, 9.167], [4.231, 11.058, 2.305], [9.6, 2.328, 8.045], [6.525, 0.248, 2.35], [2.315, 1.944, 0.722], [12.615, 9.016, 10.865], [2.7, 3.028, 3.007], [14.003, 4.232, 4.019], [8.981, 14.399, 0.072], [12.855, 0.321, 5.339]], "Sb": [[12.846, 12.308, 8.727], [8.203, 3.404, 0.21], [4.226, 4.232, 10.616], [7.369, 10.679, 12.249], [0.825, 13.013, 14.907], [6.991, 7.6, 3.055], [13.289, 8.433, 13.464], [2.396, 7.448, 0.21], [12.188, 6.091, 1.252], [13.234, 8.377, 6.779], [11.049, 9.701, 3.442], [4.012, 12.134, 9.592], [2.483, 7.645, 6.075], [9.09, 7.436, 14.185], [1.282, 10.802, 11.71], [2.008, 1.507, 12.054], [9.314, 13.458, 6.622], [6.316, 7.477, 9.965]], "Se": [[0.602, 5.241, 0.442], [10.88, 0.875, 0.357], [5.291, 14.194, 10.63], [0.645, 13.661, 10.265], [0.153, 1.793, 7.939], [14.228, 11.699, 13.104], [9.798, 12.887, 13.389], [3.217, 14.307, 7.271], [11.275, 11.012, 10.87], [8.25, 4.805, 12.813], [8.685, 8.588, 11.496], [6.017, 12.343, 6.039]], "Te": [[8.483, 2.037, 3.154], [8.21, 12.206, 9.701], [6.415, 8.657, 14.651], [0.785, 2.338, 4.642], [4.568, 9.014, 3.858], [3.035, 5.64, 3.438], [2.814, 12.863, 3.622], [14.441, 13.022, 6.324], [12.088, 5.888, 13.303], [2.906, 10.531, 0.126], [11.178, 10.911, 6.902], [6.787, 0.807, 14.451], [3.672, 6.558, 9.142], [10.784, 13.908, 4.237], [0.798, 9.549, 4.7], [8.433, 12.946, 2.291], [11.192, 2.232, 12.344], [6.69, 5.685, 5.209], [8.361, 9.795, 4.252], [11.045, 14.794, 8.423], [14.142, 0.069, 2.854], [14.738, 9.742, 9.492], [4.827, 6.633, 13.468], [3.256, 13.771, 13.217], [9.387, 5.876, 1.775], [7.429, 0.897, 6.644], [12.494, 3.379, 2.082], [0.352, 6.341, 7.342], [7.831, 1.649, 10.786], [4.366, 2.667, 8.296], [10.621, 9.587, 0.608], [0.574, 3.993, 11.338], [2.451, 10.298, 7.435], [4.76, 9.96, 11.329], [13.177, 0.279, 11.544], [6.768, 8.89, 7.566], [4.641, 1.919, 4.372], [11.67, 7.322, 9.094], [14.872, 8.384, 2.289], [12.809, 4.406, 6.403], [11.687, 3.553, 9.863], [11.593, 7.163, 4.728], [1.111, 7.904, 12.525], [0.137, 1.181, 14.217], [10.593, 2.953, 5.587], [3.751, 3.002, 13.719], [3.618, 14.515, 0.952], [8.122, 5.385, 8.889], [5.777, 4.584, 1.233], [6.24, 11.901, 0.802], [13.067, 12.678, 1.554]]}}, "run_times": ["melt and quench on a learned NEP in LAMMPS, and an anneal on PET-MAD-S 1.6, 6 runs (100 atoms): 1,103 to 1,440 s each on 4 vCPUs (AMD EPYC).", "r²SCAN+rVV10 relaxation in VASP, 6 runs (100 atoms): 530 to 1,922 s each on 16 vCPUs (AMD EPYC, Intel Xeon).", "r²SCAN response to a field in VASP, 4 runs (100 atoms): 2,557 to 9,068 s each on 16 vCPUs (AMD EPYC, Intel Xeon).", "r²SCAN+rVV10 force constants in VASP, 3 runs (100 atoms): 520 to 879 s each on 16 vCPUs (AMD EPYC, Intel Xeon).", "r²SCAN+rVV10 elastic constants in VASP, 6 runs (100 atoms): 870 to 1,711 s each on 16 vCPUs (AMD EPYC, Intel Xeon).", "HSE06 levels in VASP, 4 runs (100 atoms): 185 to 450 s each on 16 vCPUs (AMD EPYC, Intel Xeon).", "r²SCAN optical spectrum in VASP, 4 runs (100 atoms): 721 to 1,063 s each on 16 vCPUs (AMD EPYC)."]}